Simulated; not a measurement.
{"formula": "Tb4N2Se3", "space_group": "C2/m", "property": "surface energy and band edges", "of": {"face": "(2 0 -1)", "termination": "Se, with Tb at 1.95 Å beneath it as cut"}, "method": {"name": "r²SCAN on a slab", "program": "our DFT code"}, "notes": ["The cut isn't flat, but goes round some atoms.", "The cut breaks 19.2 Tb–Se (3.04 to 3.24 Å) bonds per nm², for the two new faces together.", "The slab is bare and stoichiometric. A learned potential (PET-OMat) chose its cut and starting positions, from which r²SCAN relaxed it, with its middle held.", "The remaining notes are on the crystal's structure and ground state.", "Tb is calculated as trivalent, with its 4f electrons held in the core, so their moment and levels are left out. Its PAW file is pslibrary's, regenerated with an added f projector that was set by agreement with VASP.", "The gap in r²SCAN is typically 20 to 30% too narrow, by our tests."], "caution": "Some of these results are doubtful; see the notes after them.", "structure": {"cell": {"a": 13.35, "b": 3.936, "c": 10.29, "beta": 129.61}, "sites": [["Tb", "4i", 0.2433, 0, 0.3596], ["Tb", "4i", 0.4422, 0, 0.1516], ["N", "4i", 0.352, 0, 0.6378], ["Se", "2a", 0, 0, 0], ["Se", "4i", 0.166, 0, 0.7721]], "relaxed_in": "r²SCAN", "starting_structure": "a measured one from the Crystallography Open Database", "slab": {"atoms": 27, "thickness_A": 20.0, "surface_cell": {"a": 3.94, "b": 8.17, "gamma": 103.9}}}, "values": {"surface_energy_J_per_m2": null, "ionisation_energy_eV": null, "electron_affinity_eV": null}, "ground_state": {"method": "r²SCAN", "program": "our DFT code", "energy_above_hull_meV_per_atom": 0, "magnetic_order_without_4f_moments": "none"}, "notes_on_the_results": {"notes": ["More than 3.5 Å below the face, neighbouring atoms move 0.5 Å against each other as the slab relaxes, so it may no longer be a piece of this crystal. So its figures are unreliable, and none is given as a value.", "The remaining notes are on the crystal's structure and ground state.", "Learned potentials relaxed some other structures of this formula and put them higher, and DFT didn't calculate them, so one may still be lower."], "on_the_method": {"known_error": "None applies, since it gives no value."}}, "run_times": {"this_property": ["The learned potential PET-OMat, first guess at the structure, which DFT may not use (9 atoms): 11 s on 4 vCPUs (AMD EPYC).", "The learned potential PET-OMat, screening and relaxations of candidate slabs, 3 runs (at most 128 atoms): from 42 s (1 face) to 6.8 min (17 faces) on 16 vCPUs (AMD EPYC), summing to 8.3 min.", "Our DFT code, r²SCAN relaxation in a fixed cell, 6 runs (cell with vacuum): from 19 s (18 atoms, 10 k-points, 6 steps) to 43 s (54 atoms, 9 k-points, 4 steps) on 16 vCPUs (AMD EPYC), summing to 2.8 min.", "Our DFT code, r²SCAN single point, 6 runs (cell with vacuum): from 12 s (36 atoms, 4 k-points) to 36 s (54 atoms, 9 k-points) on 16 vCPUs (AMD EPYC), summing to 2.3 min.", "Our DFT code, r²SCAN single point, 5 runs: from 12 s (9 atoms, 72 k-points) to 34 s (18 atoms, 18 k-points, cell with vacuum) on 4 vCPUs (AMD EPYC), summing to 1.9 min.", "Our DFT code, r²SCAN single point with band energies, 3 runs (cell with vacuum): from 42 s (27 atoms, 18 k-points, bands at 35 k-points) to 70 s (54 atoms, 9 k-points, bands at 20 k-points) on 16 vCPUs (AMD EPYC), summing to 2.7 min.", "Our DFT code, r²SCAN single point with band energies, 2 runs (9 atoms, bands at 1 k-point): 9 s (60 k-points) and 9 s (40 k-points) on 4 vCPUs (AMD EPYC).", "Our DFT code, HSE06 single point with band energies (9 atoms, 60 k-points, bands at 4 k-points): 1.9 min on 16 vCPUs (AMD EPYC).", "Our DFT code, HSE06 single point, 2 runs (36 atoms, 4 k-points, cell with vacuum): 24 to 55 min each on 16 vCPUs (AMD EPYC).", "Together these used 26 vCPU-hours.", "These runs were for 3 cuts of its faces together."]}}